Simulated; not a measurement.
{"formula": "TlInPo2", "space_group": "I4/mcm", "property": "effective masses", "method": {"name": "r²SCAN+rVV10 without spin–orbit coupling or phonons, as the bare bands' conductivity masses, averaged over each edge's carriers at 300 K", "program": "The DFT code and BoltzTraP2 26.3.1"}, "notes": ["A carrier's mass is the harmonic mean over directions.", "The distance to the next band is the least at one k-point, among the states within 0.1 eV of the edge.", "Spin–orbit coupling on its heavy atoms can change the masses markedly.", "Coordinates of k are in the reciprocal axes of the conventional cell.", "The remaining notes are on the crystal's structure and ground state.", "Rough estimates, from structures that learned potentials relaxed, put some other structures of this formula higher, and DFT didn't calculate them.", "Nearly all the compounds of Po from which the hull is built are copies of like elements' compounds, so a missing competing phase is likelier than usual.", "The ground state's two gaps alone don't show whether spin–orbit coupling has inverted the bands.", "Without spin–orbit coupling, the gap in r²SCAN+rVV10 of a compound of Pb, Bi or Po can be far wider than the real one, as it is in PbTe and Bi₂Te₃.", "With spin–orbit coupling a gap in r²SCAN+rVV10 is usually too narrow, unless the bands are inverted, so it needn't be nearer the real one than the gap without."], "caution": "Some of these results are doubtful; see the notes after them.", "structure": {"cell": {"a": 8.677, "c": 7.33}, "sites": [["Tl", "4a", 0, 0, 0.25], ["In", "4b", 0, 0.5, 0.25], ["Po", "8h", 0.1855, 0.6855, 0]], "relaxed_in": "r²SCAN+rVV10", "starting_structure": "a guess, made by putting other elements into another crystal's structure, with its cell estimated from like compounds, by learned potentials and a fit to DFT's volumes"}, "values": {"electron_mass_mₑ": 0.15, "electron_masses_by_direction_mₑ": {"in the ab plane": 0.18, "along c": 0.11}, "electron_density_of_states_mass_mₑ": 0.36, "effective_density_of_conduction_states_at_300_K_per_cm3": 5.5e+18, "conduction_bottom_at": "near k = (0.5, 0.5, 0.27)", "distance_to_the_next_conduction_band_eV": 1.52, "hole_mass_mₑ": 0.36, "hole_masses_by_direction_mₑ": {"in the ab plane": 0.27, "along c": 1.2}, "hole_density_of_states_mass_mₑ": 0.43, "effective_density_of_valence_states_at_300_K_per_cm3": 7e+18, "valence_top_at": "zone-boundary point k = (1, 0, 0)", "distance_to_the_next_valence_band_eV": 0.37}, "ground_state": {"method": "r²SCAN+rVV10", "program": "dft", "energy_above_hull_meV_per_atom": 0, "magnetic_order": "none"}, "notes_on_the_results": {"notes": ["Spin–orbit coupling may invert these bands, which would make these masses false."], "on_the_method": {"known_error": "Spin–orbit coupling takes much of this crystal's gap, so these masses can be far off, which our tests don't cover."}}, "run_times": {"this_property": ["r²SCAN+rVV10 single point with band energies (8 atoms, 5×5×5 k-mesh, bands at 27 k-points): 42 s on 4 vCPUs (Intel Xeon).", "r²SCAN+rVV10 single point with band energies, 5 runs (8 atoms, 5×5×5 k-mesh): from 19 s (bands at 142 k-points) to 52 s (bands at 320 k-points) on 16 vCPUs (Intel Xeon), summing to 3.4 min.", "BoltzTraP2, band interpolation and Boltzmann transport (8 atoms, 3 bands, 623 irreducible k-points): 12 s on 4 vCPUs (AMD EPYC).", "Together these used 57 vCPU-minutes."]}}